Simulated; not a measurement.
{"formula": "Na3YNp2Se6", "space_group": "C2/m", "property": "magnetic ordering temperature, exchange couplings and magnons", "method": {"name": "r²SCAN+rVV10 fit to collinear orders' energies, with a classical Monte Carlo", "program": "The DFT code and UppASD 6.0.2", "known_error": "Our tests had too few crystals with such spins to give its error."}, "notes": ["These values belong to the calculated collinear order, which may well not be the real one, and another order would have others.", "The couplings are from the energies of collinear orders, with the relaxed crystal held. 19 runs were made, in cells of up to 24 atoms. The k-meshes have 30 to 64 points.", "The Curie–Weiss temperature is much rougher than an ordering temperature, and can have the wrong sign where couplings compete.", "With the same couplings, quantum spins S would have mean-field and Curie–Weiss temperatures (S + 1)/S times as large as these classical ones.", "The remaining notes are on the crystal's structure and ground state.", "A partly filled 5f shell has several states in r²SCAN, and a calculation can end in one that is up to 0.1 eV per atom above the lowest, with another gap and another ranking of the magnetic orders.", "The ground state's moments on neptunium are the spins alone, without the orbital moments that spin–orbit coupling brings. The real moments on neptunium, and their order, may be quite different, or they may vanish.", "r²SCAN puts the filled 5f levels of neptunium too high and the empty ones too low, so the real gap may be much wider than r²SCAN's.", "With spin–orbit coupling a gap in r²SCAN+rVV10 is usually too narrow, so it needn't be nearer the real one than the gap without.", "r²SCAN+rVV10 can choose the wrong magnetic order, or give one to a crystal that really has none."], "caution": "Some of these results are doubtful; see the notes after them.", "structure": {"cell": {"a": 7.263, "b": 12.598, "c": 7.282, "beta": 109.48}, "sites": [["Na", "2a", 0, 0, 0], ["Na", "4g", 0, 0.3325, 0], ["Y", "2d", 0, 0.5, 0.5], ["Np", "4h", 0, 0.1661, 0.5], ["Se", "4i", 0.252, 0, 0.737], ["Se", "8j", 0.2424, 0.3367, 0.7371]], "relaxed_in": "r²SCAN+rVV10", "starting_structure": "a calculated one from the Alexandria database"}, "values": {"curie_temperature_K": null}, "ground_state": {"method": "r²SCAN+rVV10", "program": "dft", "energy_above_hull_meV_per_atom": 1, "magnetic_order": "ferromagnetic"}, "notes_on_the_results": {"notes": ["The fit is too poor for any of the figures below to be given as a value. Such a misfit comes from couplings of more than two spins, from orbitals that are filled differently in different orders, or from longer couplings than could be fitted.", "They are fitted to E = −Σ J e·e over pairs of unit vectors, so a positive J favours parallel spins. There are 7 couplings, out to 8.4 Å, which take in those of longer bonds. Of the couplings, 3 are too small to tell from none, and taken as none. The fit has no separate term for one bond within that reach, at 8.40 Å, so its coupling is either missing or taken in by others. The fit misses the energies by 1.7 meV per spin, where those energies span 14 meV per spin. The spins are Np 4.0 μB, by the orders' net moments. Spin–orbit coupling is left out, and the functional describes the f moments of Np badly, so what follows may be far from the truth.", "The chief couplings in meV, each with the first atom's number of such neighbours: Np–Np +2.32 (1 at 4.19 Å), +3.85 (2 at 4.20 Å), +2.07 (2 at 7.28 Å), −2.01 (2 at 8.38 Å).", "All of one atom's couplings add up to: Np +10.2 meV.", "Cooled in UppASD, the model ends in another collinear order, 1.7 meV per spin below this order. That gain is 25.1% of the cooled state's energy. In that state the Np–Np pairs at 4.19 Å that are parallel in this order have a mean cosine of −1.00, and the Np–Np pairs at 8.38 Å that are parallel in this order have a mean cosine of −1.00. The gain is under twice what the fit misses its own energies by, so it doesn't show which state is really lower.", "In a classical Monte Carlo (UppASD) the cooled state orders at 33 K, against 52 K in mean field. That state isn't the collinear order that was calculated. The Curie–Weiss temperature is +39 K for these classical spins."]}, "run_times": {"this_property": ["r²SCAN+rVV10 single point, 19 runs (spin-polarised): from 55 s to 49 min (both of those: 24 atoms, 32 k-points) on 16 vCPUs, summing to 3.7 h.", "UppASD, classical Heisenberg Monte Carlo temperature scan with the model's ground state (2 spins and 7 couplings per cell, supercells of some thousands of spins): 21 s on 16 vCPUs (Intel Xeon).", "Together these used 59 vCPU-hours."]}}